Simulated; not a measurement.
{"molecule": "NbF4(NCO)", "what": "The cross section and rate for the ionisation of tetrafluoro(isocyanato)niobium by electrons, with its polarisability, in the gas", "formula": "CF4NNbO", "ligands": {"NCO": "isocyanato"}, "about": "Each species is calculated as one molecule in vacuum, in its lowest form found. Molecules are chosen to fill series, and some have never been made.", "series": ["The ions of NbF4X, in the gas"], "method": {"structure": "The lowest form found of the neutral, a singlet, from starts that the learned potential OrbMol-v2 proposed. It was relaxed in ωB97X-D3(BJ), in PySCF.", "cross_section": "The binary-encounter-Bethe (BEB) model of Kim and Rudd (Phys. Rev. A 50, 3954), a formula with no fitted constant, on the binding and kinetic energies of Hartree–Fock orbitals from PySCF 2.15.1. Those are in def2-TZVP. The level with the largest share (100%) of the orbital that ωB97X-D3(BJ)'s ion lacks is moved to ωB97M-V's vertical ionisation energy, as is any that lies above that, and the others keep Hartree–Fock's energies, which are often too deep. The rates depend strongly on those levels, so they're rougher than the peak. It's the total over all the ions that a collision gives, but leaves out excitation followed by autoionisation. Orbitals of like energies are listed together. Atoms beyond Ne have that basis uncontracted, and SBKJC core potentials, after Huo and Kim (Chem. Phys. Lett. 319, 576). Ionisation from those cores is left out.", "on_G₀W₀'s_levels": "The same sum, on ωB97X-D3(BJ)'s orbitals in that basis, with their binding energies from PySCF's G₀W₀ (density-fitted, by analytic continuation), and with no level moved. Each estimates a band of the photoelectron spectrum, without spin–orbit coupling, though beyond about 20 eV a real band often breaks up into satellites. Levels that DFT puts deeper than 40 eV only keep DFT's energies, and are marked so. A level's make-up is Löwdin's, in the free atoms' orbitals.", "dipole_and_polarisability": "ωB97M-V without its VV10 term, in PySCF, with all electrons in x2c-TZVPPall and diffuse functions. The polarisability is the electronic part alone, from the dipole in small static fields."}, "checks_against_measurements": ["On 1 measured peak cross section of a transition metal's compound, BEB on Hartree–Fock's levels is off by 0.30 Å² (2.0%), but that is too few to judge. BEB on G₀W₀'s levels is off by 9.7%.", "The rates, and the cross sections away from the peak, aren't checked.", "On 23 measured first photoelectron bands of transition metals' compounds (mostly closed shells), G₀W₀ is off by a mean of 0.25 eV (2.6%) and at most 0.7 eV, which passes the limit of 5% that was set beforehand. Their deeper levels aren't checked.", "On 16 measured polarisabilities (of hydrides, halides, three metallocenes and OsO4), ωB97M-V is off by a mean of 0.31 Å³ (3.6%), which passes the limit of 6% that was set beforehand, as do its trends. It had no case like this one, so this counts as unchecked."], "vertical_ionisation_energy_eV": {"ωB97M-V": 12.26, "PBE0-D3(BJ)": 12.17, "r²SCAN-D4": 11.95, "B2GP-PLYP-D3(BJ)": 12.38, "CCSD(T)": 12.31}, "Hartree–Fock_orbitals_[binding_eV,kinetic_eV,electrons]": [[13.7, 52.9, 2, "moved to the ionisation energy"], [13.9, 50.9, 2], [17.5, 89.5, 4], [17.9, 83.0, 6], [18.6, 82.1, 4], [18.9, 54.1, 4], [19.6, 66.8, 2], [19.8, 76.4, 4], [20.2, 71.8, 2], [20.7, 71.7, 4], [22.1, 63.8, 2], [35.1, 60.1, 2], [41.4, 75.8, 2], [42.1, 106.4, 4], [43.4, 104.8, 4], [52.5, 48.1, 6], [81.6, 31.4, 2], [311.9, 435.9, 2], [425.3, 601.7, 2], [562.3, 794.4, 2], [716.1, 1013.4, 8]], "BEB_cross_section_Å²": {"15 eV": 0.219, "20 eV": 1.04, "30 eV": 4.25, "50 eV": 7.86, "70 eV": 9.51, "100 eV": 10.3, "200 eV": 9.59, "500 eV": 6.37, "1000 eV": 4.06}, "its_peak": {"eV": 116, "Å²": 10.4}, "BEB_rate_coefficient_for_Maxwellian_electrons_m³_per_s": {"kT = 2 eV": {"value": 3.2e-17, "with_the_methods'_highest_and_lowest_ionisation_energies": [3.1e-17, 3.7e-17]}, "kT = 3 eV": {"value": 4.5e-16, "with_the_methods'_highest_and_lowest_ionisation_energies": [4.4e-16, 4.8e-16]}, "kT = 5 eV": {"value": 4.9e-15, "with_the_methods'_highest_and_lowest_ionisation_energies": [4.8e-15, 5e-15]}, "kT = 10 eV": {"value": 4e-14, "with_the_methods'_highest_and_lowest_ionisation_energies": [4e-14, 4.1e-14]}}, "on_G₀W₀'s_levels": {"G₀W₀_levels_[binding_eV,kinetic_eV,electrons,make-up]": [[12.5, 56.6, 4, "54% N 2p, 34% O 2p"], [14.7, 92.1, 2, "99% F 2p"], [15.1, 87.5, 6, "98% F 2p"], [15.4, 84.5, 2, "93% F 2p"], [15.9, 83.7, 4, "95% F 2p"], [16.7, 70.3, 4, "60% F 2p"], [17.0, 79.6, 2, "83% F 2p"], [17.2, 48.6, 2, "30% O 2p, 30% C 2p"], [17.3, 55.0, 2, "25% F 2p, 23% C 2p"], [17.4, 69.4, 2, "77% F 2p, 22% Nb 4d"], [17.8, 78.1, 2, "73% F 2p"], [18.1, 69.3, 2, "49% O 2p"], [19.1, 62.3, 2, "35% N 2p"], [29.8, 61.6, 2, "45% N 2s, 26% C 2p"], [35.3, 77.0, 2, "55% O 2s"], [35.6, 110.1, 2, "93% F 2s"], [36.7, 107.0, 6, "87% F 2s"], [46.3, 46.5, 6, "92% Nb 4p", "DFT's"], [71.3, 31.3, 2, "97% Nb 4s", "DFT's"], [284.8, 435.2, 2, "99% C 1s", "DFT's"], [393.8, 601.2, 2, "100% N 1s", "DFT's"], [525.5, 793.7, 2, "100% O 1s", "DFT's"], [674.4, 1012.9, 8, "100% F 1s", "DFT's"]], "BEB_cross_section_Å²": {"15 eV": 0.277, "20 eV": 2.15, "30 eV": 6.09, "50 eV": 10.2, "70 eV": 12.0, "100 eV": 12.8, "200 eV": 11.5, "500 eV": 7.54, "1000 eV": 4.77}, "its_peak": {"eV": 108, "Å²": 12.8}, "BEB_rate_coefficient_for_Maxwellian_electrons_m³_per_s": {"kT = 2 eV": 5.4e-17, "kT = 3 eV": 7.7e-16, "kT = 5 eV": 7.8e-15, "kT = 10 eV": 5.8e-14}, "agreement": "Its first level, at 12.47 eV, is 2% above ωB97M-V's vertical ionisation energy. Its peak is 23% above that on Hartree–Fock's levels, and its rate at kT = 3 eV is 71% above theirs."}, "in_ωB97M-V": {"dipole_moment_D": 0.93, "mean_polarisability_Å³": 9.73}, "atoms_in_ωB97X-D3(BJ)_Å": "Nb 0.000 0.000 0.000; F -1.285 -1.088 -0.746; F 1.128 -0.505 -1.403; F 0.388 1.751 -0.421; F -1.328 0.653 1.142; O 2.383 -1.770 3.103; C 1.742 -1.291 2.267; N 1.072 -0.792 1.395", "run_times": ["ωB97X-D3(BJ) relaxations of a neutral species, with its vibrations, and its single points in four functionals and with spin–orbit coupling, and its ions at that structure, its Hartree–Fock orbitals and its dipole in small fields, in PySCF (8 atoms): 817 s on 8 vCPUs (AMD EPYC).", "ωB97X-D3(BJ) single points of a neutral and its cation, with the neutral's Hartree–Fock orbitals and G0W0 levels, in PySCF (8 atoms): 89 s on 8 vCPUs (Intel Xeon)."]}